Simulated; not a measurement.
{"material": "Ga0.75Sc0.25N with Lu on 16.7% of the cation sites, stress-free", "series": ["Wurtzites with 8 Lu on cation sites, in a cell of 48 formula units, stress-free: the host changes", "Ga0.75Sc0.25N with 8 X on cation sites, in a cell of 48 formula units, stress-free: the element X changes", "Ga0.75Sc0.25N with n Lu on cation sites, in a cell of 48 formula units, stress-free: the number n changes"], "method": "Plane-wave PAW DFT in our DFT code, with static nuclei, in a neutral periodic cell of 48 formula units, Ga28Sc12Lu8N48. Structures were searched with the learned potential PET-MAD, which also proposed the steps, and relaxed on r²SCAN+rVV10's forces at the k-point (¼, ¼, ¼). Values in r²SCAN, PBEsol and LDA are each relaxed again in that functional, on its own lattice, and HSE06's are single points on the r²SCAN+rVV10 structures. Energies, gaps and charges are taken on four k-points that include Γ, after a search for lower electronic states, which also tries spin in the main method, and in the others if the gap is narrow. A gap is between the last filled and the first empty level there, a defect's included. The smooth cutoff is centred at 570 eV, or 510 eV in HSE06. The cell's size and c/a are free, and it keeps its hexagonal shape. The cations are in one fixed quasi-random arrangement. Coordinations are Hoppe's effective ones, with their weighted bond lengths. The dopants' and vacancies' sites aren't searched again in the reversed state, so it can differ in energy. Uniform reversal is a climbing elastic band on which the columns of atoms along c are held in step. The atoms are otherwise free. A barrier is its top over the starting state. That top wasn't tested for a second unstable direction, so a lower way may lie beside it. The polarisation is half the charge that a reversal moves along c, by Berry phases. Those phases, and the images' and the reversed state's energies, are at (¼, ¼, ¼). The steepest slope is the field along c at which the band's own path would run downhill throughout. Nothing is relaxed in a field, so it only estimates the intrinsic coercive field. Real films switch by nuclei and moving walls, at lower fields. The free path holds no atoms, and its barrier depends on the cell's size. It was searched with PET-MAD, on which its way between the saddles rests. The other methods have only the saddle that is highest in the main one.", "known_errors": ["The checks against measurements give mean differences, for r²SCAN+rVV10 unless another method is named. Our marks were set beforehand. A value's is in brackets, and changes between compositions or stresses have to be within 50% of their size, with 80% going the right way.", "The polarisation, against the remanent one of AlScN, AlBN, AlYN, AlGdN, GaScN and ZnMgO films: 7% off on 15 values (mark 10%); the changes are 37% off; 6 of 6 go the right way. This met our marks.", "The steepest slope of a uniform reversal's energy against its polarisation, in stress-free cells, against alloy films' coercive fields: 4.0 times as large on 9 values (mark 50%). This missed our marks. In clamped AlScN it's 6 times. Films switch by nuclei and moving walls.", "That slope's relative changes, against those of coercive fields: the changes are 39% off; 12 of 14 go the right way. This met our marks.", "Barriers have no measured values. Other dopants weren't checked, nor the effects of vacancies.", "VASP's r²SCAN+rVV10 differs by 1% on 6 barriers (of 228 meV per formula unit on average).", "In undoped crystals, on 24 barriers (of 409 meV per formula unit on average), the differences from the RPA are 3% for r²SCAN+rVV10, 4% for r²SCAN, 8% for PBEsol, 4% for LDA and 2% for HSE06.", "The free path is searched twice, the second time harder, and the lower sound one is kept. ", "Our DFT code warns that the Berry phases' mesh is coarse, but 2×2×4 k-points changed 7 polarisations by 0.2% at most.", "Another quasi-random arrangement of the dopants changed 12 uniform barriers by 4% on average, and 19 meV per formula unit at most."], "starting_state": {"r²SCAN+rVV10": {"a_A": 3.37, "c_A": 5.184, "c_over_a": 1.538, "mean_u": 0.3934, "least_and_most_buckling_of_a_column_A": [0.4, 0.66], "volume_per_cation_site_A3": 25.5, "by_element": {"Ga": {"coordination": 4.0, "bond_A": 1.967, "bader_charge_e": 1.63}, "Lu": {"coordination": 4.0, "bond_A": 2.164, "bader_charge_e": 1.94}, "Sc": {"coordination": 4.0, "bond_A": 2.091, "bader_charge_e": 1.89}, "N": {"coordination": 3.8, "bond_A": 2.014, "bader_charge_e": -1.75}}}, "gap_eV": {"r²SCAN+rVV10": 2.7, "HSE06": 3.49}}, "uniform_reversal": {"by the layered hexagonal structure": {"motion": "Each buckled layer flattens, and buckles the other way.", "barrier_meV_per_formula_unit": {"r²SCAN+rVV10": 154.1, "r²SCAN": 165.1, "PBEsol": 135.8, "LDA": 134.2, "HSE06": 164.0}, "polarisation_uC_per_cm2": {"r²SCAN+rVV10": 106.3, "r²SCAN": 107.1, "PBEsol": 106.6, "LDA": 107.7}, "steepest_slope_as_a_field_there_and_back_MV_per_cm": {"r²SCAN+rVV10": [15.2, 15.6], "r²SCAN": [15.7, 16.3], "PBEsol": [13.1, 13.6], "LDA": [13.5, 14.0]}, "reversed_state's_energy_meV_per_formula_unit": {"r²SCAN+rVV10": -1.0, "r²SCAN": -1.2, "PBEsol": -1.3, "LDA": -1.0}, "r²SCAN+rVV10": {"anions'_mean_travel_against_the_cations_A": 1.11, "effective_charge_of_an_anion_over_that_travel_e": -3.05, "images": {"charge_switched_uC_per_cm2": [0.0, 6.7, 15.8, 27.9, 45.8, 72.6, 107.1, 141.8, 168.0, 185.3, 197.3, 206.1, 212.6], "energy_meV_per_formula_unit": [0.0, 5.9, 23.9, 53.2, 92.4, 133.8, 153.3, 133.5, 92.3, 53.5, 23.8, 5.3, -1.0], "largest_force_left_eV_per_A": 0.03}}, "top": {"r²SCAN+rVV10": {"a_A": 3.512, "c_A": 4.598, "c_over_a": 1.309, "mean_u": 0.501, "least_and_most_buckling_of_a_column_A": [-0.01, 0.01], "volume_per_cation_site_A3": 24.56, "by_element": {"Ga": {"coordination": 3.9, "bond_A": 2.008, "bader_charge_e": 1.65}, "Lu": {"coordination": 4.8, "bond_A": 2.205, "bader_charge_e": 1.95}, "Sc": {"coordination": 4.7, "bond_A": 2.135, "bader_charge_e": 1.9}, "N": {"coordination": 4.1, "bond_A": 2.065, "bader_charge_e": -1.76}}}, "gap_eV": {"r²SCAN+rVV10": 1.71, "HSE06": 2.47}}}}, "lowest_free_path_found": {"search": "PET-MAD relaxed 10 paths, towards 1 reversed state. The one that was kept, by its r²SCAN+rVV10 top, began as the route by the layered hexagonal structure, taken as a moving front. It has 15 high summits in PET-MAD, of which r²SCAN+rVV10 refined 1.", "barrier_meV_per_formula_unit": {"r²SCAN+rVV10": 67.3, "r²SCAN": 65.6, "PBEsol": 62.3, "LDA": 64.6, "HSE06": 63.3}, "r²SCAN+rVV10": {"barrier_eV_per_cell": 3.23, "barrier_over_the_lowest_uniform_one": 0.44, "columns_at_the_top": {"under a fifth of the way": 9, "on their way": 2, "over four fifths of the way": 13}}, "top": {"r²SCAN+rVV10": {"a_A": 3.408, "c_A": 5.1, "c_over_a": 1.497, "mean_u": 0.518, "least_and_most_buckling_of_a_column_A": [-0.62, 0.62], "volume_per_cation_site_A3": 25.65, "by_element": {"Ga": {"coordination": 3.9, "bond_A": 1.963, "bader_charge_e": 1.63}, "Lu": {"coordination": 4.2, "bond_A": 2.186, "bader_charge_e": 1.96}, "Sc": {"coordination": 4.0, "bond_A": 2.093, "bader_charge_e": 1.89}, "N": {"coordination": 3.7, "bond_A": 2.013, "bader_charge_e": -1.75}}}, "gap_eV": {"r²SCAN+rVV10": 2.27, "HSE06": 3.05}}}, "changes": {"from": "GaN with Sc on 25% of the cation sites, stress-free", "the barrier to uniform reversal by the layered hexagonal structure, in meV per formula unit": {"r²SCAN+rVV10": -114.1, "r²SCAN": -113.7, "PBEsol": -112.5, "LDA": -117.9, "HSE06": -112.1, "methods_agree_on_the_sign": "yes"}, "the barrier on the lowest free path found, in meV per formula unit": {"r²SCAN+rVV10": -28.1, "r²SCAN": -25.1, "PBEsol": -26.4, "LDA": -29.8, "HSE06": -24.8, "methods_agree_on_the_sign": "yes"}, "the polarisation that reverses by the layered hexagonal structure, in μC/cm²": {"r²SCAN+rVV10": -15.1, "r²SCAN": -14.0, "PBEsol": -14.9, "LDA": -16.0, "methods_agree_on_the_sign": "yes"}}, "r²SCAN+rVV10_structure_at_the_top_by_the_layered_hexagonal_structure": {"cell_A": [[10.537, 0.0, 0.0], [0.0, 12.167, 0.0], [0.0, 0.0, 9.195]], "fractional_positions": {"Ga": "0.9988 0.0025 0.9772; 0.1635 0.2464 0.9718; 0.9993 0.1603 0.2221; 0.1731 0.4107 0.2200; 0.9997 0.0000 0.4684; 0.9976 0.1570 0.7220; 0.0005 0.4980 0.9792; 0.1634 0.9222 0.2197; 0.0041 0.5028 0.4692; 0.1665 0.7549 0.4704; 0.9999 0.6763 0.7259; 0.1604 0.9196 0.7239; 0.3368 0.1674 0.2212; 0.4966 0.4097 0.2255; 0.5085 0.2499 0.4758; 0.3329 0.5008 0.9709; 0.4972 0.7531 0.9744; 0.4977 0.9207 0.2177; 0.4927 0.7495 0.4715; 0.4960 0.9198 0.7290; 0.8439 0.2446 0.9773; 0.6694 0.1658 0.2162; 0.8327 0.2447 0.4696; 0.6736 0.1623 0.7334; 0.8330 0.7552 0.9774; 0.8348 0.9223 0.2236; 0.6654 0.4954 0.4697; 0.8396 0.9224 0.7259", "Lu": "0.1641 0.2458 0.4661; 0.1627 0.4201 0.7310; 0.0021 0.6661 0.2204; 0.6643 0.0054 0.4735; 0.8396 0.4100 0.7195; 0.6654 0.4973 0.9811; 0.8365 0.7544 0.4763; 0.6640 0.6732 0.7262", "Sc": "0.1604 0.7562 0.9680; 0.3268 0.9997 0.9754; 0.5017 0.2486 0.9765; 0.3321 0.9942 0.4703; 0.3352 0.1643 0.7237; 0.5019 0.4112 0.7172; 0.3336 0.6700 0.2185; 0.3339 0.5005 0.4676; 0.3294 0.6737 0.7206; 0.6716 0.9969 0.9750; 0.8393 0.4057 0.2278; 0.6584 0.6725 0.2251", "N": "0.0002 0.9993 0.2201; 0.1706 0.2455 0.2166; 0.9876 0.1581 0.4628; 0.1595 0.4217 0.4725; 0.0007 0.9998 0.7264; 0.1533 0.2392 0.7232; 0.0026 0.1645 0.9828; 0.1680 0.4167 0.9781; 0.0132 0.4876 0.2220; 0.1717 0.7642 0.2138; 0.0136 0.6640 0.4732; 0.1557 0.9146 0.4705; 0.9980 0.5211 0.7269; 0.1573 0.7601 0.7277; 0.9893 0.6635 0.9752; 0.1552 0.9247 0.9739; 0.3313 0.0045 0.2232; 0.5011 0.2463 0.2202; 0.3517 0.1669 0.4788; 0.5078 0.4101 0.4739; 0.3288 0.9933 0.7237; 0.5145 0.2396 0.7325; 0.3257 0.1704 0.9673; 0.4841 0.4160 0.9694; 0.3357 0.4912 0.2277; 0.4951 0.7629 0.2198; 0.3281 0.6750 0.4696; 0.4948 0.9049 0.4709; 0.3388 0.5048 0.7123; 0.4917 0.7647 0.7271; 0.3355 0.6634 0.9722; 0.4972 0.9118 0.9767; 0.6647 0.0014 0.2202; 0.8359 0.2371 0.2267; 0.6685 0.1811 0.4691; 0.8371 0.4172 0.4694; 0.6666 0.9981 0.7300; 0.8375 0.2295 0.7211; 0.6826 0.1695 0.9805; 0.8474 0.4059 0.9782; 0.6592 0.4926 0.2233; 0.8264 0.7625 0.2271; 0.6523 0.6599 0.4709; 0.8436 0.9276 0.4736; 0.6659 0.4969 0.7277; 0.8436 0.7629 0.7269; 0.6659 0.6785 0.9792; 0.8435 0.9151 0.9767"}}, "run_times": ["one route's r²SCAN+rVV10 relaxations and elastic bands in our DFT code, with starts and steps from PET-MAD (96 atoms): 1,643 s on 8 vCPUs (Intel Xeon).", "a search for paths with PET-MAD, and its r²SCAN+rVV10 saddles in our DFT code, 2 runs (96 atoms): 5,640 to 11,538 s each on 8 vCPUs (Intel Xeon).", "r²SCAN+rVV10 single points in our DFT code, with a search for lower electronic states and Bader charges (96 atoms): 1,157 s on 8 vCPUs (Intel Xeon).", "the phases, bands and saddle relaxed again in r²SCAN, in our DFT code, with steps from PET-MAD (96 atoms): 1,549 s on 8 vCPUs (Intel Xeon).", "r²SCAN single points in our DFT code, with a search for lower electronic states (96 atoms): 909 s on 8 vCPUs (Intel Xeon).", "the phases, bands and saddle relaxed again in PBEsol, in our DFT code, with steps from PET-MAD (96 atoms): 404 s on 8 vCPUs (AMD EPYC).", "PBEsol single points in our DFT code, with a search for lower electronic states (96 atoms): 240 s on 8 vCPUs (Intel Xeon).", "the phases, bands and saddle relaxed again in LDA, in our DFT code, with steps from PET-MAD (96 atoms): 1,064 s on 8 vCPUs (Intel Xeon).", "LDA single points in our DFT code, with a search for lower electronic states (96 atoms): 213 s on 8 vCPUs (Intel Xeon).", "HSE06 single points in our DFT code, with a search for lower electronic states (96 atoms): 1,731 s on 16 vCPUs (AMD EPYC).", "r²SCAN+rVV10 single points in our DFT code, with a search for lower electronic states and Berry phases (96 atoms): 2,680 s on 8 vCPUs (Intel Xeon).", "r²SCAN single points in our DFT code, with a search for lower electronic states and Berry phases (96 atoms): 1,080 s on 8 vCPUs (Intel Xeon).", "PBEsol single points in our DFT code, with a search for lower electronic states and Berry phases (96 atoms): 232 s on 8 vCPUs (Intel Xeon).", "LDA single points in our DFT code, with a search for lower electronic states and Berry phases (96 atoms): 450 s on 8 vCPUs (Intel Xeon)."]}